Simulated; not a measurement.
{"formula": "CaMn2O4", "space_group": "P2_1/m", "property": "refractive index and optical absorption", "method": {"name": "r²SCAN+U by independent particles, moved to HSE06's gap, without excitons, local fields, phonons or spin–orbit coupling", "program": "dft", "known_error": "We have no test on magnets, and in our tests on 54 other crystals with direct gaps over 1.2 eV, it missed the refractive index measured below the gap by 3% on average."}, "notes": ["In a magnet one shift for all transitions is crude, and those within an ion's own shell, which colour many such crystals, are missing.", "The onsets share the error of HSE06's gap. In our tests on 44 magnetic insulators of 3d metals, HSE06 missed the measured gap, mostly an edge of absorption, by 0.7 eV on average, and was usually too wide.", "The remaining notes are on the crystal's structure and ground state.", "In our tests on oxides, the gap in r²SCAN with a U missed measured ones by 0.5 eV on average, and was about as often too wide as too narrow.", "r²SCAN+U can choose the wrong magnetic order, or give one to a crystal that really has none."], "structure": {"cell": {"a": 5.09, "b": 11.07, "c": 6.188, "beta": 96.24}, "sites": [["Ca", "2e", 0.1324, 0.25, 0.2802], ["Ca", "2e", 0.4986, 0.25, 0.8056], ["Mn", "2a", 0, 0, 0], ["Mn", "2c", 0, 0, 0.5], ["Mn", "4f", 0.4999, 0.0139, 0.2572], ["O", "4f", 0.1729, 0.5983, 0.7259], ["O", "4f", 0.2015, 0.5909, 0.2204], ["O", "4f", 0.3089, 0.1101, 0.0375], ["O", "4f", 0.3164, 0.1014, 0.5367]], "relaxed_in": "r²SCAN+U (U = 1.7 eV on Mn)", "starting_structure": "a calculated one from the Materials Project"}, "values": {"refractive_index_at_long_wavelengths": 1.99, "electronic_permittivity": 3.96, "refractive_index_at_589_nm": 2.05, "refractive_index_at_589_nm_by_polarisation": {"at 30° from c": 1.93, "along b": 1.99, "at 36° from a": 2.21}, "birefringence_at_long_wavelengths": 0.252, "birefringence_at_589_nm": 0.28, "abbe_number": 24, "onset_of_direct_absorption_at_1_per_μm_eV": 3.37, "onset_above_band_gap_eV": 0.05, "onset_of_direct_absorption_at_10_per_μm_eV": 5.03, "direct_absorption_at_589_nm_per_μm": 0, "efficiency_of_an_ideal_solar_cell_0.5_μm_thick_by_direct_absorption_percent": 1.7}, "measured": ["Measured on CaMn2O4 (marokite, Pbcm): refractive index 2.42 (single crystal, at 589 nm, middle principal value, approximate value).", "Measured on CaMn2O4 (marokite, Pbcm): refractive index 2.42 (at 589 nm, greatest principal value, approximate).", "Measured on CaMn2O4 (marokite, Pbcm): refractive index 2.1 (single crystal, at 589 nm, least principal value, approximate value).", "Measured on CaMn2O4 (marokite, Pbcm): refractive index 2.42 (single crystal, at 589 nm, greatest principal value, approximate value)."], "ground_state": {"method": "r²SCAN+U", "program": "dft", "energy_above_hull_meV_per_atom": 41, "magnetic_order": "antiferromagnetic"}, "notes_on_the_results": {"notes": ["Every transition is moved up by 1.48 eV, which makes the least direct gap 3.34 eV, as in HSE06. The band gap in HSE06 is 3.32 eV, and without phonons nothing is absorbed between the two.", "The transition across r²SCAN+U's least direct gap is weak: its Kane energy 2|p|²/m is 0.02 eV, as a mean over polarisations. That is summed over the 2 transitions within about 0.03 eV of the lowest. The first transition at that point whose mean Kane energy is 1 eV or more lies 1.99 eV higher.", "Some polarisation reaches 1 per μm at 3.34 eV, and at 3.89 eV all of them do, a spread of 0.55 eV. The first polarisation lies at 12° from c and the last along b, 90° apart.", "Up to 10 eV, the mean ε₂, smoothed by 0.1 eV, has peaks of 0.42 at 4.2 eV, 4.4 at 5.6 eV and 5.1 at 7.5 eV.", "The remaining notes are on the crystal's structure and ground state.", "The crystal's relaxation began in space group P-1 with 28 atoms in the primitive cell, and ended within 0.03 Å of the higher symmetry of space group P2_1/m.", "The crystal lies 41 meV per atom above another structure of this formula, a measured one (COD 9012372) in space group Pbcm."]}, "run_times": {"this_property": ["HSE06 single point with band energies (56 atoms, 12 k-points, bands at 7 k-points, spin-polarised): 76 s on 32 vCPUs (AMD EPYC).", "r²SCAN+U single point with independent-particle optics (56 atoms, 60 k-points, 30-point k-mesh for the optics, 530 bands, k·p interpolation between the k-points, spin-polarised): 5.8 min on 16 vCPUs (AMD EPYC).", "r²SCAN+U single point with independent-particle optics (56 atoms, 60 k-points, 1 k-point for the optics, 197 empty bands, spin-polarised): 4.8 min on 16 vCPUs (AMD EPYC).", "Together these used 3.5 vCPU-hours."]}}